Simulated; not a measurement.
{"formula": "Rb2Sn2Te3", "space_group": "C2/c", "property": "orbital make-up of the electronic states", "method": {"name": "r²SCAN+rVV10, with Löwdin's projections of the states", "program": "our DFT code", "known_error": "In our tests on 61 crystals, our DFT code and VASP agreed within 0.05 eV on a centre and 1 point on a share nine times in ten, but another choice of orbitals often changes a share by 10 to 60% of itself, and typically moves a centre by 0.1 eV, or by 0.3 for an early metal's d and 0.7 for a metal's p."}, "notes": ["Our DFT code projects the states on free atoms' orbitals, made orthogonal by Löwdin's method, and our own script averages over energy, so counts and shares are approximate.", "A shell's centre is the mean energy of the middle 80% of its filled states, over all its element's atoms, and its marks are the means around their 10% and 90% points. Its count includes its share of the bonds, so a formally empty shell has one too.", "Energies are from the valence-band top, and states are counted down to −17 eV. A shell may have gaps between its marks, so its centre is a mean and needn't be a level. Weight in a distant band can pull a mark far out, and the centre too.", "The shares of the highest filled and the lowest empty state are means over any states that are degenerate with them. Those within 0.3 eV can differ, since a flatter band nearby can outweigh that state.", "The rest of the states lies in shells that aren't named, such as most elements' outer s, or in no orbital, as between the atoms. Most metals' empty p shells aren't projected on, so their neighbours' counts and shares take in part of that weight.", "These states are calculated without spin–orbit coupling, which would split Rb 4p, Sn 5p and Te 5p.", "The remaining notes are on the crystal's structure and ground state.", "Without spin–orbit coupling, a narrow gap in r²SCAN+rVV10 of a compound of Sb, Te, Hg or Tl can be too wide as well as too narrow."], "values": {"filled_shells": {"Rb 4p": {"electrons_per_atom": 6.0, "centre_eV": -11.84, "lower_mark_eV": -12.0, "upper_mark_eV": -11.5}, "Sn 5s": {"electrons_per_atom": 1.8, "centre_eV": -6.23, "lower_mark_eV": -9.5, "upper_mark_eV": -1.0}, "Sn 5p": {"electrons_per_atom": 2.1, "centre_eV": null, "lower_mark_eV": null, "upper_mark_eV": -1.0}, "Te 5s": {"electrons_per_atom": 1.8, "centre_eV": -10.88, "lower_mark_eV": -11.9, "upper_mark_eV": -8.0}, "Te 5p": {"electrons_per_atom": 4.6, "centre_eV": -2.17, "lower_mark_eV": -4.8, "upper_mark_eV": -0.8}}, "shares_within_0.3_eV_of_the_valence_band_top_percent": {"Te 5p": 54, "Sn 5p": 24, "Sn 5s": 17, "Te 5s": 1, "the rest": 4}, "shares_within_0.3_eV_of_the_conduction_band_bottom_percent": {"Sn 5p": 68, "Te 5p": 11, "Te 5s": 8, "Sn 5s": 2, "the rest": 11}, "shares_of_the_highest_filled_state_percent": {"Te 5p": 46, "Sn 5p": 34, "Sn 5s": 15, "Te 5s": 2, "the rest": 3}, "shares_of_the_lowest_empty_state_percent": {"Sn 5p": 63, "Te 5p": 9, "Te 5s": 8, "Sn 5s": 3, "the rest": 16}}, "structure": {"cell": {"a": 13.722, "b": 9.833, "c": 8.413, "beta": 104.21}, "sites": [["Rb", "8f", 0.0991, 0.2015, 0.0481], ["Sn", "8f", 0.1731, 0.4301, 0.5334], ["Te", "4e", 0, 0.484, 0.25], ["Te", "8f", 0.1691, 0.1579, 0.6533]], "relaxed_in": "r²SCAN+rVV10", "starting_structure": "a calculated one from the Open Quantum Materials Database"}, "ground_state": {"method": "r²SCAN+rVV10", "program": "our DFT code", "energy_above_hull_meV_per_atom": 57, "magnetic_order": "none"}, "notes_on_the_results": {"notes": ["Part of Sn 5p lies far down, among the s bands, which pull its lower mark down to −9.7 eV, and can pull its centre too, which comes out at −3.26 eV, so neither is given as a value.", "The highest energy at which Rb 4p holds most of the states is −11.59 eV, with no empty range between that and the next filled states."]}, "run_times": {"this_property": ["Our DFT code, r²SCAN+rVV10 single point with density of states (14 atoms, 4×4×4 k-mesh, 7×7×7 k-mesh for the density of states): 80 s on 16 vCPUs (Intel Xeon)."]}}